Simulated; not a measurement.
{"formula": "CsPdAlF6", "space_group": "Pnma", "property": "electronic permittivity and Born charges", "method": {"name": "HSE06 perturbation theory, with the ions held, on the structure from r²SCAN, in its magnetic order", "program": "dft", "known_error": "In our tests of HSE06 on 15 magnetic insulators, beside four in which it gave no value or didn't finish, the electronic permittivity was typically 6% from the measured one, and no crystal's mean error was much over 10%, except in two compounds of Eu, whose values were 20 and 51% too high, but no tested crystal had a moment on a 4d or 5d metal."}, "notes": ["The indices and the reflectance, at normal incidence, hold well below the gap and above the vibrations, and the polarisability is by Clausius and Mossotti's relation. A single permittivity is a mean over directions, and the single index and the reflectance follow from the mean electronic permittivity. The principal indices are listed lowest first, and the birefringence is their spread.", "Tensors have x along a and y in the plane of a and b, and a Born tensor is that of the atom at its site's listed position, with a row for each direction of the field. An element's sites are numbered in the structure's order.", "The structure's stability wasn't tested in HSE06.", "The remaining notes are on the crystal's structure and ground state.", "r²SCAN can choose the wrong magnetic order, or give one to a crystal that really has none."], "caution": "The crystal's structure or ground state is in some doubt; see the notes after the results.", "structure": {"cell": {"a": 7.562, "b": 7.18, "c": 10.208}, "sites": [["Cs", "4c", 0.0009, 0.25, 0.3578], ["Pd", "4c", 0.2491, 0.25, 0.7496], ["Al", "4a", 0, 0, 0], ["F", "4c", 0.0008, 0.25, 0.0222], ["F", "4c", 0.4989, 0.25, 0.8482], ["F", "8d", 0.1676, 0.0172, 0.8754], ["F", "8d", 0.1696, 0.518, 0.1231]], "relaxed_in": "r²SCAN", "starting_structure": "a calculated one from the Materials Project"}, "values": {"electronic_permittivity": 2.3, "refractive_index": 1.52, "principal_refractive_indices": [1.495, 1.506, 1.553], "birefringence": 0.058, "reflectance_below_the_gap": 0.042, "electronic_polarisability_Å3_per_formula_unit": 10.0, "electronic_permittivity_tensor": [[2.41, 0, 0], [0, 2.27, 0], [0, 0, 2.23]], "born_charges_e": [{"site": "Cs", "mean": 1.33, "tensor": [[1.28, 0, 0], [0, 1.37, 0], [0, 0, 1.34]]}, {"site": "Pd", "mean": 2.29, "tensor": [[2.55, 0, 0.26], [0, 2.31, 0], [-0.01, 0, 2.0]]}, {"site": "Al", "mean": 3.12, "tensor": [[3.04, 0, 0], [0, 2.97, -0.46], [0, 0.01, 3.35]]}, {"site": "F1", "mean": -1.13, "tensor": [[-0.77, 0, 0], [0, -1.69, 0], [0, 0, -0.92]]}, {"site": "F2", "mean": -1.18, "tensor": [[-1.89, 0, 0], [0, -0.64, 0], [0, 0, -0.99]]}, {"site": "F3", "mean": -1.11, "tensor": [[-1.05, -0.13, 0.3], [-0.16, -1.08, 0.35], [0.34, 0.26, -1.2]]}, {"site": "F4", "mean": -1.11, "tensor": [[-1.05, -0.13, -0.3], [-0.17, -1.08, -0.35], [-0.34, -0.26, -1.19]]}]}, "ground_state": {"method": "r²SCAN", "program": "dft", "energy_above_hull_meV_per_atom": 0, "magnetic_order": "antiferromagnetic"}, "notes_on_the_results": {"notes": ["The remaining notes are on the crystal's structure and ground state.", "The crystal's structure is within 0.1 Å of space group Imma.", "Without a U, the gap in r²SCAN of a compound with moments on an open d shell can be several times too narrow."]}, "run_times": {"this_property": ["HSE06 single point (36 atoms, 8 k-points, spin-polarised): 92 s on 16 vCPUs (Intel Xeon).", "HSE06 DFPT permittivity and Born charges with their ground state (36 atoms, 8 k-points, further k-points of its own for the field's response, spin-polarised): 9.4 min on 32 vCPUs (Intel Xeon).", "Together these used 5.4 vCPU-hours."]}}